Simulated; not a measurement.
{"formula": "La3SnSi", "space_group": "Cmmm", "property": "magnetic ground state among collinear orders", "method": {"name": "r²SCAN", "program": "dft", "known_error": "On metals with no moment on V to Ni or in an f shell in our tests, it told rightly whether a magnet has a net moment or is an antiferromagnet in 4 of 7, gave moments to 7 of 18 that have no magnetic order, and made weak magnets' moments several times too large. Its competing phases and elements may have used any of our builds. Put on one zero, their energies agreed within 0.13 meV per atom in nine of ten, but about one magnetic run in fifty ended in another state."}, "notes": ["The moments are spins alone, and a site's is that within a sphere whose radius is about 0.4 of its atom's shortest bond.", "A label such as La2 counts that element's sites, in the structure's order.", "The values leave out spin–orbit coupling."], "caution": "Some of these results are doubtful; see the notes after them.", "values": {"magnetic_order": "antiferromagnetic", "kind_of_order_is_decided_in_this_method": true, "net_moment_μB_per_formula_unit": 0.0, "site_moments_μB": {"La2": [0.12, -0.12]}, "list_of_orders": [{"order": "weak moments", "energy_meV_per_magnetic_atom": -26}, {"order": "parallel spins", "energy_meV_per_magnetic_atom": 0}, {"order": "no moments", "energy_meV_per_magnetic_atom": 7.6}]}, "structure": {"cell": {"a": 11.371, "b": 12.159, "c": 4.517}, "sites": [["La", "4e", 0.25, 0.25, 0], ["La", "4h", 0.1861, 0, 0.5], ["La", "4j", 0, 0.3396, 0.5], ["Sn", "4i", 0, 0.1246, 0], ["Si", "4g", 0.3923, 0, 0]], "relaxed_in": "r²SCAN", "starting_structure": "a calculated one, made by putting other elements into a structure from the Materials Project or the Crystallography Open Database and relaxing it with the learned potential PET-OMat"}, "ground_state": {"method": "r²SCAN", "program": "dft", "energy_above_hull_meV_per_atom": 57}, "notes_on_the_results": {"notes": ["By their coarse meshes of k-points, the list's energies can be several meV off.", "Spins are opposed in all of the La2–La2 pairs at 4.23 Å and in none at 4.52 Å. The spins form alternating (110) layers, 3.1 to 5.2 Å apart. Only some starts reach its moments, and DFT often gives such a metal moments that the real one lacks, so this one's may not be real.", "This is the lowest state found from eight collinear starts. The list's distances and energies, per magnetic atom, are from rougher runs with fewer k-points, on the structure relaxed from parallel spins. With the two compared states relaxed and with the full k-points, this state lies 48 meV per magnetic atom below parallel spins. The atoms that count as magnetic here are 1/3 of the La."]}}